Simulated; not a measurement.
{"formula": "Cu3F8", "space_group": "P2_1/c", "property": "relaxed structure and formation energy", "method": {"name": "r²SCAN", "program": "dft", "known_error": "On oxides and halides in our tests, it missed measured formation enthalpies by 0.07 eV per atom and volumes by 1% on average. Its competing phases and elements may have used one too. Put on one zero, their energies agreed within 0.13 meV per atom in nine of ten, but about one magnetic run in fifty ended in another state."}, "notes": ["The hull is built from a list of measured and predicted phases of these elements, in the same method. Most of those were relaxed by a learned potential and then loosely by DFT, which in a few left the potential's cell as it was.", "In our tests the cohesive energies of 22 transition metals missed by 0.4 eV per atom on average, and a compound carries its elements' errors in proportion.", "A label such as Cu1 counts that element's sites, in the structure's order.", "The formation energy is relative to fcc Cu and F₂ molecules.", "r²SCAN can choose the wrong magnetic order, or give one to a crystal that really has none."], "caution": "Some of these results are doubtful; see the notes after them.", "values": {"formation_energy_eV_per_atom": -1.689, "energy_above_hull_meV_per_atom": 20, "cohesive_energy_eV_per_atom": 3.39, "band_gap_eV": 0.63, "gap_is_direct": false, "least_direct_gap_eV": 0.9, "density_g_per_cm3": 4.43, "volume_Å3_per_atom": 11.69, "magnetic_order": "ferrimagnetic", "kind_of_order_is_decided_in_this_method": true, "net_moment_μB_per_formula_unit": 3.0, "dimensions_of_bonding": 3, "is_polar": false, "nearest_neighbours_Å": {"Cu–F": 1.85}, "neighbours": {"Cu1": "6 F (2 at 1.85, 2 at 1.86 and 2 at 2.46 Å)", "Cu2": "6 F at 1.87 to 1.96 Å [CuF₆ octahedron, angles 80 to 98°]", "F1": "2 Cu at 1.85 and 1.87 Å (143° apart)", "F2": "3 Cu (1 at 1.93, 1 at 1.96 and 1 at 2.46 Å, the nearest two 98° apart)", "F3": "2 Cu at 1.89 and 1.90 Å (101° apart)", "F4": "2 Cu at 1.86 and 1.87 Å (145° apart)"}, "shortest_distances_of_other_pairs_Å": {"Cu–Cu": 2.93}, "lowest_mixture_of_other_formulas": [{"formula": "CuF3", "space_group": "R-3c", "share_of_atoms": 0.727, "formation_energy_eV_per_atom": -1.662, "structure_is_from": "our own calculations"}, {"formula": "CuF2", "space_group": "P2_1/c", "share_of_atoms": 0.273, "formation_energy_eV_per_atom": -1.833, "structure_is_from": "the Materials Project"}], "energy_above_that_mixture_meV_per_atom": 20}, "structure": {"cell": {"a": 5.009, "b": 11.228, "c": 5.084, "beta": 115.96}, "sites": [["Cu", "2a", 0, 0, 0], ["Cu", "4e", 0.373, 0.1853, 0.6144], ["F", "4e", -0.1009, 0.5783, 0.1497], ["F", "4e", 0.1599, 0.1843, 0.851], ["F", "4e", 0.405, 0.6975, 0.1051], ["F", "4e", 0.6205, 0.0642, 0.8473]], "relaxed_in": "r²SCAN", "before_relaxation": {"source": "a guess, made by putting other elements into another crystal's structure, and relaxing or resizing it with learned potentials", "space_group": "P2_1/c", "cell": {"a": 4.986, "b": 10.096, "c": 7.039, "beta": 134.09}, "sites": [["Cu", "2a", 0, 0, 0], ["Cu", "4e", 0.2992, 0.1956, 0.5421], ["F", "4e", 0.003, 0.6088, 0.2641], ["F", "4e", 0.1046, 0.1475, 0.8789], ["F", "4e", 0.4126, 0.7211, 0.1546], ["F", "4e", 0.4866, 0.0392, 0.7106]]}}, "notes_on_the_results": {"notes": ["DFT reaches this structure both by itself and after a learned potential has taken the relaxation's first steps. No distortion of lower symmetry was looked for, except any that an order of spins or orbitals brings, so the crystal may be unstable against one.", "The crystal's relaxation moved far from the starting structure.", "Through its 6 F, Cu1 shares corners with 8 Cu (Cu–F–Cu 123 to 145°). Through its 6 F, Cu2 shares edges with 2 Cu, and corners with 4 Cu (Cu–F–Cu 123 to 145°).", "Another structure of this formula, one built by analogy with a form of Ag₃F₈, in space group P2_1/c too but with its atoms arranged differently, lies 61 meV per atom above the crystal.", "The band gap runs from the top of the valence bands at the zone-boundary point k = (0.5, 0, 0) in the majority spin to the bottom of the conduction bands at the zone-boundary point k = (0, 0, 0.5) in the other. The least direct gap within one spin lies at a point near k = (0.05, 0, −0.45). Here k is in the reciprocal axes of the conventional cell.", "Without a U, the gap in r²SCAN of a compound with moments on an open d shell can be several times too narrow."]}, "run_times": {"relaxation_and_ground_state": ["The learned potential PET-MAD, first guess at the structure, which DFT may not use (22 atoms): 13 s on 4 vCPUs (AMD EPYC).", "r²SCAN single point (22 atoms, 40 k-points, spin-polarised): 36 s on 4 vCPUs (AMD EPYC).", "r²SCAN single point, 35 runs: from 9 s (22 atoms, 126 k-points, light settings) to 1.7 min (44 atoms, 180 k-points, spin-polarised) on 16 vCPUs (AMD EPYC), summing to 18 min.", "r²SCAN relaxation, 10 runs (spin-polarised): from 18 s (22 atoms, 64 k-points, 2 steps) to 2.4 min (44 atoms, 72 k-points, 15 steps) on 16 vCPUs (AMD EPYC), summing to 9.1 min.", "r²SCAN single point with band energies, 3 runs (22 atoms, 168 k-points, spin-polarised): from 33 s (bands at 59 k-points) to 80 s (bands at 17 k-points) on 16 vCPUs (AMD EPYC), summing to 2.9 min.", "Together these used 8.2 vCPU-hours."]}}